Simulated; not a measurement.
{"formula": "RbCu2VS4", "space_group": "Ama2", "property": "relaxed structure and ground state", "method": {"name": "RPBE", "program": "dft", "in_general": "The crystal is relaxed with density functional theory in a plane-wave PAW code, using RPBE, a GGA functional, with spin. DFT starts from a learned potential's guess (PET-MAD or PET-OMat) where that lies near the starting structure, and from the starting structure too where the guess goes far. A few collinear magnetic orders are tried wherever a moment survives, and the relaxation keeps the starting symmetry unless such an order lowers it. All this is at 0 K, for perfectly ordered crystals, without zero-point energy, spin–orbit coupling, a Hubbard U or long-range dispersion forces."}, "structure": {"cell": {"a": 7.752, "b": 19.43, "c": 5.517}, "sites": [["Rb", "4b", 0.25, 0.1827, 0], ["Cu", "4a", 0, 0, 0.2558], ["Cu", "4b", 0.25, 0.3999, 0.2433], ["V", "4b", 0.25, 0.3982, 0.7436], ["S", "4b", 0.25, 0.3075, 0.5101], ["S", "4b", 0.25, 0.4934, 0.5149], ["S", "8c", 0.0177, 0.3981, 0.9746]], "relaxed_in": "RPBE", "starting_structure": "a measured one from the Crystallography Open Database", "before_relaxation": {"space_group": "Ama2", "cell": {"a": 7.382, "b": 18.187, "c": 5.413}, "sites": [["Rb", "4b", 0.25, 0.1822, 0], ["Cu", "4a", 0, 0, 0.2703], ["Cu", "4b", 0.25, 0.3943, 0.2479], ["V", "4b", 0.25, 0.3911, 0.7486], ["S", "4b", 0.25, 0.296, 0.5118], ["S", "4b", 0.25, 0.4924, 0.5159], ["S", "8c", 0.0076, 0.3908, 0.9807]]}}, "values": {"volume_Å3_per_atom": 25.97, "density_g_per_cm3": 3.13, "formation_energy_eV_per_atom": -0.823, "band_gap_eV": 1.1, "least_direct_gap_eV": 1.19, "magnetic_order": "none"}, "measured": ["Measured at an unlisted temperature: a = 7.382 Å, b = 18.187 Å and c = 5.413 Å (Tillinski et al., Acta Crystallographica C, 2001; COD 2011900). The relaxed volume is 14.3% larger. In the measured cell, the relaxed fractional coordinates put every atom within 0.21 Å of its measured place."], "notes_on_the_results": {"notes": ["Relaxed RbCu₂VS₄: space group Ama2, 16 atoms in the primitive cell, 25.97 Å³ per atom, 3.13 g/cm³", "Neighbours: Rb has 9 S at 3.63 to 3.90 Å [2 more S at 4.56 Å]. Cu1 and Cu2 have 4 S at 2.32 to 2.35 Å and 2 V at 2.76 to 2.77 Å [CuS₄ tetrahedron, angles 101 to 117°]. V has 4 S (1 at 2.18, 2 at 2.21 and 1 at 2.24 Å) and 4 Cu (2 at 2.76 and 2 at 2.77 Å) [VS₄ tetrahedron]. S1 has 1 V at 2.18 Å, 1 Cu at 2.32 Å (V–S–Cu 76°) and 4 Rb (1 at 3.63, 1 at 3.72 and 2 at 3.88 Å). S2 has 1 V at 2.24 Å, 3 Cu at 2.35 Å and 1 Rb at 3.68 Å. S3 has 1 V at 2.21 Å, 2 Cu at 2.32 and 2.33 Å and 2 Rb at 3.69 and 3.90 Å. The shortest Cu–Cu distance is 3.84 Å.", "Formation energy: −0.823 eV per atom, from bcc Rb (space group Im-3m), fcc Cu (space group Fm-3m), bcc V (space group Im-3m) and orthorhombic S₈ (space group Fddd).", "Magnetism: no moments survive from a start with parallel spins.", "Band gap (RPBE): 1.10 eV, indirect, from the zone-boundary point k = (0, 0.5, 0.5) to a point near k = (0.25, 0, 0). The least direct gap is 1.19 eV, at the zone-boundary point k = (0, 0.5, 0.5). Here k is in the reciprocal axes of the conventional cell."]}, "run_times": {"this_calculation": ["RPBE single point, 2 runs (16 atoms): 21 s (36 k-points, spin-polarised) and 39 s (120 k-points) on 4 vCPUs (Intel Xeon).", "RPBE relaxation (16 atoms, 36 k-points, 6 steps): 34 s on 4 vCPUs (Intel Xeon).", "RPBE single point with band energies, 2 runs (16 atoms, 24 k-points): 33 s (bands at 33 k-points) and 40 s (bands at 50 k-points) on 4 vCPUs (Intel Xeon).", "Together these used 11 vCPU-minutes."]}}